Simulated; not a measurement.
{"formula": "CaLaAuGa", "space_group": "F-43m", "property": "relaxed structure and formation energy", "method": {"name": "r²SCAN", "program": "dft", "known_error": "On alloys and other crystals with few anions or none in our tests, it missed measured formation enthalpies by 0.05 eV per atom and volumes by 1.5% on average. Its competing phases and elements may have used any of our builds. Put on one zero, their energies agreed within 0.13 meV per atom in nine of ten, but about one magnetic run in fifty ended in another state."}, "notes": ["A learned potential took the relaxation's first steps, and DFT finished it. No distortion of lower symmetry was looked for, except any that an order of spins or orbitals brings, so the crystal may be unstable against one.", "The values with spin–orbit coupling rest on a further run, with no atom moved. All the others leave it out.", "The hull is built from a list of measured and predicted phases of these elements, in the same method. Most of those were relaxed by a learned potential and then loosely by DFT, which in a few left the potential's cell as it was.", "In our tests the cohesive energies of 22 transition metals missed by 0.4 eV per atom on average, and a compound carries its elements' errors in proportion.", "The states at the Fermi level are averaged over about 0.1 eV.", "Our list of phases has no other structure of this formula, so none was compared."], "values": {"formation_energy_eV_per_atom": -0.714, "energy_above_hull_meV_per_atom": 67, "cohesive_energy_eV_per_atom": 3.78, "band_gap_eV": 0.0, "states_at_fermi_level_per_eV_per_atom": 0.69, "unenhanced_sommerfeld_coefficient_mJ_per_K2_per_mol_of_atoms": 1.62, "density_g_per_cm3": 7.24, "volume_Å3_per_atom": 25.55, "magnetic_order": "none", "formation_energy_with_spin_orbit_eV_per_atom": -0.717, "band_gap_with_spin_orbit_eV": 0.0, "states_at_fermi_level_with_spin_orbit_per_eV_per_atom": 0.68, "dimensions_of_bonding": 3, "is_polar": false, "nearest_neighbours_Å": {"Ca–Au": 3.21, "La–Au": 3.21, "La–Ga": 3.21}, "neighbours": {"Ca": "4 Au at 3.21 Å, 4 Ga at 3.21 Å and 6 La at 3.71 Å", "La": "4 Au at 3.21 Å, 4 Ga at 3.21 Å and 6 Ca at 3.71 Å", "Au": "4 La at 3.21 Å and 4 Ca at 3.21 Å", "Ga": "4 La at 3.21 Å and 4 Ca at 3.21 Å"}, "shortest_distances_of_other_pairs_Å": {"Au–Ga": 3.71}, "lowest_mixture_of_other_formulas": [{"formula": "Ca3Au2", "space_group": "R-3", "share_of_atoms": 0.417, "formation_energy_eV_per_atom": -0.747, "structure_is_by_analogy": true}, {"formula": "La2Ga3", "space_group": "Cmcm", "share_of_atoms": 0.417, "formation_energy_eV_per_atom": -0.768, "structure_is_from": "Alexandria"}, {"formula": "LaAu", "space_group": "Cmcm", "share_of_atoms": 0.167, "formation_energy_eV_per_atom": -0.9, "structure_is_from": "the Materials Project"}], "energy_above_that_mixture_meV_per_atom": 67}, "structure": {"cell": {"a": 7.422}, "sites": [["Ca", "4a", 0, 0, 0], ["La", "4b", 0.5, 0.5, 0.5], ["Au", "4c", 0.25, 0.25, 0.25], ["Ga", "4d", 0.75, 0.75, 0.75]], "relaxed_in": "r²SCAN", "before_relaxation": {"source": "a calculated one from the Alexandria database", "space_group": "F-43m", "cell": {"a": 7.453}, "sites": [["Ca", "4a", 0, 0, 0], ["La", "4b", 0.5, 0.5, 0.5], ["Au", "4c", 0.25, 0.25, 0.25], ["Ga", "4d", 0.75, 0.75, 0.75]]}}, "notes_on_the_results": {"notes": ["The formation energy is relative to fcc Ca, double hcp La, fcc Au and α-Ga.", "No lower state came from starting with parallel or opposed spins."]}, "run_times": {"relaxation_and_ground_state": ["The learned potential PET-MAD, first guess at the structure, which DFT may not use (4 atoms): 14 s on 4 vCPUs (AMD EPYC).", "r²SCAN single point, 9 runs: from 7 s (4 atoms, 7×7×7 k-mesh, light settings) to 40 s (8 atoms, 216 k-points, spin-polarised, light settings) on 4 vCPUs (Intel Xeon), summing to 2.3 min.", "r²SCAN relaxation, 2 runs (4 atoms, 4 steps): 10 s (7×7×7 k-mesh) and 30 s (13×13×13 k-mesh) on 4 vCPUs (Intel Xeon).", "r²SCAN single point with band energies (4 atoms, 432 k-points, bands at 83 k-points): 12 s on 4 vCPUs (Intel Xeon).", "r²SCAN single point with density of states (4 atoms, 11×11×11 k-mesh): 13 s on 4 vCPUs (Intel Xeon).", "r²SCAN+SOC single point with density of states (4 atoms, 11×11×11 k-mesh): 18 s on 16 vCPUs (Intel Xeon).", "Together these used 19 vCPU-minutes."]}}